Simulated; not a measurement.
{"material": "amorphous SiO₂/largely crystalline HfO₂ with an oxide layer of 75% B and 25% In", "family": "dipole layers between amorphous silica and largely crystalline hafnia", "design": {"dopant": "B", "codopant": "In", "share": 25}, "added_cations_1e14_per_cm2": {"B": 5.44, "In": 1.81}, "method": "Learned potentials made this structure. NEP89 quenched the two films, and PET-MAD relaxed them, and then, with every mass set to 25 u, melted the middle of the stack at 5000 K, held it at 3200 K for 4.5 ps, cooled it to 1400 K in 9 ps and then to 100 K, and relaxed it. r²SCAN at 500 eV (PAW, Γ point, dipole correction) then relaxed it for up to 12 steps, towards 0.12 eV/Å. Atoms tagged 0 stayed where the potentials put them, and those tagged 2 moved as one body. The undoped stacks' and crystalline oxides' values were calculated beforehand in the DFT code, with the same PAW files. A threshold shift is the vacuum step of a blank, which is the same stack with a layer of HfO₂, less this stack's.", "check_against_measurements": "This method missed its check: for six elements, differences between mean shifts were 0.32 V off, where 0.25 was allowed and predicting no change gives 0.44. That supports a large change's direction, and not its size. The other quantities are unchecked. No measured shift was compared for B. No measured shift was compared for In.", "limits": "There is no silicon channel, gate metal or fixed charge, and the layer was put at the interface by hand. The potentials have no explicit long-range electrostatics. PET-MAD's energies favour large dipoles more than r²SCAN's do, so it probably exaggerates differences between layers. The slab's free faces can set its gap. The melt's height is fixed by an assumed volume for each oxide, which the added thickness mostly repeats.", "note": "This is one small glass. Its step scatters from glass to glass by 0.6 to 1.2 V, depending on the layer, so only the mean of many is a prediction. A state's shares are as the DFT code divides it among the atoms, and another division would give other shares.", "zero_of_the_shifts": "The blank only adds HfO₂ to HfO₂, which should shift nothing, yet its vacuum step lies 0.26 ± 0.05 V from that of the stack with no layer, for an unknown cause. So the zero of these shifts is unsure by about that much, and those from the blank were mostly more negative than the measured ones. This layer's mean shift is negative from the blank and positive from the stack with no layer, so the calculation doesn't show which way it moves a threshold.", "threshold_shift_of_all_cells_V": {"mean": -0.153, "standard_error": 0.076, "cells": 126, "mean_from_the_stack_with_no_layer": 0.111}, "r2SCAN": {"vacuum_step_hafnia_less_silica_eV": -1.198, "slab_gap_eV": 4.279, "highest_filled_state_shares": {"Si": 0.0, "O": 0.96, "Hf": 0.04, "B": 0.0, "In": 0.0}, "lowest_empty_state_shares": {"Si": 0.01, "O": 0.48, "Hf": 0.35, "B": 0.03, "In": 0.14}, "threshold_shift_V": -0.823, "largest_force_left_eV_per_angstrom": 0.055, "dopants": {"B": {"effective_coordination_number": 2.94, "oxygen_bond_angstrom": 1.374, "share_of_its_oxygens_on_Si": 0.29, "share_of_its_oxygens_on_Hf": 0.59}, "In": {"effective_coordination_number": 4.2, "oxygen_bond_angstrom": 2.07, "share_of_its_oxygens_on_Si": 0.22, "share_of_its_oxygens_on_Hf": 0.67}}, "Si_O_Si_bridges": 44, "oxygens_on_one_Si": 8, "O_O_bonds": 0}, "structure_from_the_learned_potentials": {"cell_angstrom": [10.5, 10.5, 28.0], "elements": "Si O O Si O O Si O O O O O O O O O O O Si Si O Si O O O O Si Si O O Si O O Si Si O Si O Si Si O O O O Si Si O O O O O O O Si Si O O O Si Si Si O O Si O O O Si O O O Si O Hf Hf O Hf O O O Hf O O Hf O O O O O O Hf Hf Hf O O O O Hf O Hf Hf O O Hf Hf O O Hf O Hf Hf O Hf O Hf O Hf O O O O O Hf O O Hf O O O Hf O O O O O O O O O O O Hf O Hf B O O O O O O B O B O B O O In O O B B In", "tags": "11011001011100100110111101100100010001010000011110010010001101101000101011122212211221222112121122221112122112222112111122112212112121122122111211111111111111111111", "positions_angstrom": [[4.07, 10.464, 11.22], [3.381, 6.728, 9.524], [6.627, 9.704, 5.18], [9.346, 2.463, 11.346], [9.149, 3.411, 12.649], [6.718, 4.893, 7.374], [4.509, 2.993, 8.087], [5.901, 2.889, 8.9], [7.6, 8.615, 7.472], [10.44, 1.305, 11.69], [4.712, 7.053, 13.948], [7.016, 10.096, 9.658], [5.556, 5.339, 5.037], [1.045, 4.351, 5.698], [4.008, 9.829, 9.706], [8.348, 3.036, 8.037], [1.243, 9.675, 5.311], [7.259, 4.838, 9.944], [2.087, 6.551, 10.496], [0.204, 8.68, 6.088], [3.161, 10.111, 14.59], [6.918, 0.558, 10.965], [2.614, 0.54, 11.631], [1.058, 7.748, 10.126], [4.457, 6.346, 7.156], [7.917, 1.838, 10.896], [4.16, 6.167, 12.698], [7.862, 9.688, 6.257], [9.864, 2.401, 6.0], [1.406, 5.096, 10.118], [4.021, 10.445, 8.197], [7.293, 3.114, 5.589], [2.915, 6.08, 5.064], [0.929, 3.614, 9.606], [3.371, 5.82, 8.219], [4.822, 3.277, 6.508], [7.117, 3.914, 8.618], [9.205, 8.722, 9.671], [1.555, 5.878, 5.953], [6.81, 6.108, 10.871], [3.652, 4.265, 8.637], [3.831, 10.454, 5.076], [1.917, 5.953, 7.534], [3.85, 1.557, 8.286], [6.113, 4.17, 6.035], [1.295, 1.012, 10.838], [5.325, 5.983, 11.549], [7.237, 8.557, 14.267], [5.35, 0.984, 11.151], [1.891, 1.73, 5.929], [5.171, 9.845, 7.215], [1.813, 2.437, 10.269], [8.015, 0.734, 6.746], [0.844, 2.901, 6.434], [7.068, 10.082, 13.851], [9.223, 9.119, 5.579], [2.683, 10.059, 7.361], [0.941, 3.118, 8.047], [0.269, 8.924, 9.314], [7.673, 8.688, 9.14], [2.395, 0.167, 5.874], [2.755, 6.661, 11.978], [7.354, 10.213, 12.276], [8.362, 2.306, 6.566], [0.868, 10.361, 9.774], [4.749, 7.971, 5.158], [0.517, 7.113, 5.696], [4.431, 6.442, 5.542], [6.955, 7.434, 9.918], [0.293, 8.938, 7.695], [9.92, 3.422, 10.176], [5.069, 9.499, 5.616], [0.215, 8.985, 17.146], [9.664, 1.754, 15.714], [1.312, 2.14, 18.774], [3.717, 9.02, 21.144], [4.835, 7.271, 21.432], [6.2, 0.268, 22.905], [3.503, 3.565, 15.408], [3.716, 5.525, 21.144], [4.832, 0.27, 21.43], [7.089, 5.522, 14.391], [8.953, 1.253, 17.468], [7.498, 9.014, 22.533], [3.717, 2.022, 21.142], [2.768, 9.047, 17.293], [8.968, 5.517, 21.144], [6.244, 2.014, 20.946], [8.642, 0.264, 22.955], [7.729, 4.641, 17.803], [9.142, 7.734, 17.692], [2.25, 9.018, 22.537], [0.923, 5.43, 18.764], [3.393, 3.772, 22.956], [9.327, 5.382, 13.881], [5.016, 4.042, 19.272], [8.642, 3.763, 22.954], [4.832, 3.773, 21.43], [8.647, 7.266, 22.961], [7.495, 2.014, 22.531], [1.602, 10.172, 15.872], [7.887, 0.664, 14.729], [5.252, 3.097, 13.783], [2.247, 2.021, 22.532], [6.334, 5.537, 18.806], [0.951, 3.771, 22.906], [8.969, 9.014, 21.144], [1.376, 8.884, 18.867], [2.308, 7.041, 18.898], [10.086, 7.266, 21.436], [10.082, 3.766, 21.431], [0.998, 9.009, 20.953], [7.497, 5.515, 22.533], [10.192, 0.249, 19.218], [6.218, 8.904, 18.763], [3.399, 7.273, 22.963], [4.254, 3.554, 17.454], [10.331, 7.394, 19.333], [2.2, 3.981, 18.131], [8.18, 9.673, 18.307], [6.246, 9.012, 20.949], [6.205, 7.266, 22.906], [3.667, 7.198, 17.389], [1.135, 1.308, 16.928], [6.201, 3.769, 22.904], [2.247, 5.521, 22.536], [3.411, 1.845, 18.327], [0.994, 2.014, 20.948], [8.071, 6.928, 16.229], [6.249, 7.22, 15.241], [6.245, 5.516, 20.948], [5.088, 5.6, 17.1], [0.995, 5.514, 20.95], [10.485, 3.684, 19.306], [10.489, 3.661, 15.956], [3.393, 0.272, 22.955], [8.966, 2.013, 21.14], [5.516, 8.3, 16.88], [0.956, 7.265, 22.911], [0.951, 0.27, 22.906], [7.499, 7.308, 18.869], [8.728, 4.882, 16.123], [4.968, 7.322, 19.242], [10.083, 0.265, 21.431], [8.016, 5.665, 13.407], [5.611, 2.351, 16.942], [7.857, 6.101, 12.133], [2.36, 0.173, 19.334], [0.824, 4.185, 13.357], [8.153, 3.112, 15.384], [2.438, 6.234, 16.234], [10.012, 4.303, 13.256], [3.633, 4.78, 13.41], [3.599, 0.618, 18.882], [5.496, 0.027, 14.273], [9.096, 0.244, 18.34], [10.186, 5.946, 17.267], [4.8, 10.493, 19.146], [6.366, 2.095, 15.13], [4.317, 9.501, 12.516], [0.149, 0.295, 14.759], [4.257, 10.025, 13.809], [4.194, 3.776, 14.191], [1.706, 4.674, 15.146]]}, "structure_after_r2SCAN": {"cell_angstrom": [10.5, 10.5, 28.0], "elements": "Si O O Si O O Si O O O O O O O O O O O Si Si O Si O O O O Si Si O O Si O O Si Si O Si O Si Si O O O O Si Si O O O O O O O Si Si O O O Si Si Si O O Si O O O Si O O O Si O Hf Hf O Hf O O O Hf O O Hf O O O O O O Hf Hf Hf O O O O Hf O Hf Hf O O Hf Hf O O Hf O Hf Hf O Hf O Hf O Hf O O O O O Hf O O Hf O O O Hf O O O O O O O O O O O Hf O Hf B O O O O O O B O B O B O O In O O B B In", "tags": "11011001011100100110111101100100010001010000011110010010001101101000101011122212211221222112121122221112122112222112111122112212112121122122111211111111111111111111", "positions_angstrom": [[4.077, 10.389, 11.185], [3.35, 6.727, 9.522], [6.627, 9.704, 5.18], [9.344, 2.381, 11.308], [9.132, 3.35, 12.585], [6.718, 4.893, 7.374], [4.509, 2.993, 8.087], [5.898, 2.897, 8.906], [7.6, 8.615, 7.472], [10.46, 1.258, 11.691], [4.667, 6.878, 13.886], [6.982, 10.093, 9.57], [5.556, 5.339, 5.037], [1.045, 4.351, 5.698], [3.997, 9.788, 9.673], [8.348, 3.036, 8.037], [1.243, 9.675, 5.311], [7.295, 4.832, 9.927], [2.049, 6.519, 10.478], [0.204, 8.68, 6.088], [3.192, 9.858, 14.446], [6.908, 0.47, 10.929], [2.648, 0.507, 11.628], [1.021, 7.72, 10.124], [4.457, 6.346, 7.156], [7.918, 1.738, 10.901], [4.145, 6.044, 12.595], [7.862, 9.688, 6.257], [9.864, 2.401, 6.0], [1.368, 5.072, 10.089], [4.021, 10.445, 8.197], [7.293, 3.114, 5.589], [2.915, 6.08, 5.064], [0.926, 3.577, 9.605], [3.371, 5.82, 8.219], [4.822, 3.277, 6.508], [7.117, 3.914, 8.618], [9.194, 8.752, 9.67], [1.555, 5.878, 5.953], [6.822, 6.107, 10.822], [3.652, 4.265, 8.637], [3.831, 10.454, 5.076], [1.917, 5.953, 7.534], [3.85, 1.557, 8.286], [6.113, 4.17, 6.035], [1.323, 0.979, 10.842], [5.327, 5.961, 11.457], [7.245, 8.276, 14.12], [5.355, 0.908, 11.159], [1.891, 1.73, 5.929], [5.171, 9.845, 7.215], [1.823, 2.41, 10.272], [8.015, 0.734, 6.746], [0.844, 2.901, 6.434], [7.091, 9.803, 13.722], [9.223, 9.119, 5.579], [2.683, 10.059, 7.361], [0.941, 3.118, 8.047], [0.261, 8.916, 9.312], [7.67, 8.686, 9.119], [2.395, 0.167, 5.874], [2.722, 6.582, 11.957], [7.35, 10.001, 12.147], [8.362, 2.306, 6.566], [0.893, 10.336, 9.773], [4.749, 7.971, 5.158], [0.517, 7.113, 5.696], [4.431, 6.442, 5.542], [6.953, 7.43, 9.878], [0.293, 8.938, 7.695], [9.914, 3.339, 10.143], [5.069, 9.499, 5.616], [0.238, 8.706, 16.908], [9.687, 1.481, 15.476], [1.345, 1.859, 18.522], [3.762, 8.743, 20.895], [4.879, 6.995, 21.184], [6.244, -0.008, 22.657], [3.538, 3.342, 15.158], [3.76, 5.248, 20.896], [4.877, -0.006, 21.182], [7.078, 5.261, 14.2], [9.003, 1.005, 17.249], [7.543, 8.737, 22.285], [3.762, 1.746, 20.894], [2.795, 8.788, 17.083], [9.012, 5.241, 20.896], [6.288, 1.738, 20.698], [8.687, -0.012, 22.707], [7.778, 4.36, 17.62], [9.178, 7.454, 17.474], [2.294, 8.742, 22.289], [0.982, 5.156, 18.516], [3.438, 3.496, 22.708], [9.358, 5.315, 13.774], [5.043, 3.793, 19.011], [8.687, 3.486, 22.706], [4.876, 3.496, 21.182], [8.692, 6.99, 22.713], [7.539, 1.737, 22.283], [1.582, 9.874, 15.642], [7.925, 0.392, 14.575], [5.274, 2.85, 13.534], [2.291, 1.744, 22.284], [6.375, 5.282, 18.574], [0.995, 3.494, 22.658], [9.013, 8.737, 20.895], [1.408, 8.623, 18.636], [2.351, 6.782, 18.696], [10.131, 6.989, 21.187], [10.127, 3.489, 21.183], [1.042, 8.733, 20.705], [7.542, 5.238, 22.285], [10.238, -0.035, 18.971], [6.269, 8.659, 18.537], [3.443, 6.996, 22.715], [4.286, 3.29, 17.208], [10.372, 7.118, 19.091], [2.23, 3.707, 17.857], [8.224, 9.41, 18.058], [6.29, 8.736, 20.701], [6.25, 6.99, 22.658], [3.699, 6.963, 17.194], [1.153, 1.022, 16.682], [6.245, 3.492, 22.656], [2.291, 5.244, 22.288], [3.442, 1.584, 18.074], [1.038, 1.738, 20.7], [8.085, 6.641, 16.043], [6.252, 6.936, 15.123], [6.289, 5.239, 20.7], [5.165, 5.381, 16.835], [1.04, 5.238, 20.702], [10.537, 3.416, 19.054], [10.522, 3.386, 15.69], [3.437, -0.005, 22.707], [9.011, 1.737, 20.892], [5.538, 8.089, 16.689], [1.0, 6.989, 22.663], [0.996, -0.006, 22.658], [7.537, 7.054, 18.649], [8.756, 4.606, 15.934], [5.012, 7.058, 19.007], [10.127, -0.012, 21.183], [8.039, 5.552, 13.286], [5.636, 2.089, 16.7], [7.89, 6.102, 12.058], [2.397, -0.088, 19.094], [0.85, 4.148, 13.138], [8.173, 2.851, 15.181], [2.453, 5.978, 16.074], [10.032, 4.248, 13.126], [3.693, 4.585, 13.182], [3.636, 0.357, 18.636], [5.529, -0.234, 14.157], [9.14, -0.024, 18.096], [10.226, 5.668, 17.034], [4.832, 10.235, 18.908], [6.39, 1.859, 14.889], [4.325, 9.31, 12.373], [0.152, 0.012, 14.518], [4.291, 9.782, 13.684], [4.233, 3.557, 13.943], [1.731, 4.441, 14.964]]}, "run_times": ["melt and quench of 2 cells with the learned potential PET-MAD, 64 runs (164 atoms): 2,029 to 5,369 s each on 4 vCPUs (AMD EPYC, Intel Xeon).", "r²SCAN relaxation, 127 runs (164 atoms): 110 to 740 s each on 16 vCPUs (AMD EPYC, Intel Xeon).", "HSE06 single point, 4 runs (164 atoms): 589 to 679 s each on 16 vCPUs (AMD EPYC)."]}